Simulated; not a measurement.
{"formula": "Sr2ZnSi2", "space_group": "C2/m", "property": "relaxed structure and formation energy", "method": {"name": "r²SCAN", "program": "dft", "known_error": "On alloys and other crystals with few anions or none in our tests, it missed measured formation enthalpies by 0.05 eV per atom and volumes by 1.5% on average. Its competing phases and elements may have used any of our builds. Put on one zero, their energies agreed within 0.13 meV per atom in nine of ten, but about one magnetic run in fifty ended in another state."}, "notes": ["A learned potential took the relaxation's first steps, and DFT finished it. No distortion of lower symmetry was looked for, except any that an order of spins or orbitals brings, so the crystal may be unstable against one.", "The hull is built from a list of measured and predicted phases of these elements, in the same method. Most of those were relaxed by a learned potential and then loosely by DFT, which in a few left the potential's cell as it was.", "The states at the Fermi level are averaged over about 0.1 eV.", "A label such as Sr1 counts that element's sites, in the structure's order.", "The formation energy is relative to fcc Sr (ferromagnetic in r²SCAN, unlike the real metal; the moments lower that metal by about 8 meV per Sr atom), hcp Zn and diamond Si.", "Our list of phases has no other structure of this formula, so none was compared."], "caution": "Some of these results are doubtful; see the notes after them.", "structure": {"cell": {"a": 11.661, "b": 4.39, "c": 10.982, "beta": 115.15}, "sites": [["Sr", "4i", 0.108, 0, 0.4052], ["Sr", "4i", 0.2837, 0, 0.8483], ["Zn", "4i", 0.447, 0, 0.1859], ["Si", "4i", 0.0349, 0, 0.9131], ["Si", "4i", 0.402, 0, 0.3928]], "relaxed_in": "r²SCAN", "before_relaxation": {"source": "a calculated one from the Alexandria database", "space_group": "C2/m", "cell": {"a": 11.615, "b": 4.448, "c": 11.005, "beta": 115.54}, "sites": [["Sr", "4i", 0.107, 0, 0.4048], ["Sr", "4i", 0.2844, 0, 0.8467], ["Zn", "4i", 0.4431, 0, 0.1843], ["Si", "4i", 0.0368, 0, 0.9146], ["Si", "4i", 0.3994, 0, 0.3933]]}}, "values": {"formation_energy_eV_per_atom": -0.461, "energy_above_hull_meV_per_atom": 70, "cohesive_energy_eV_per_atom": 3.34, "band_gap_eV": 0.0, "states_at_fermi_level_per_eV_per_atom": 0.29, "unenhanced_sommerfeld_coefficient_mJ_per_K2_per_mol_of_atoms": 0.68, "density_g_per_cm3": 3.87, "volume_Å3_per_atom": 25.45, "magnetic_order": "ferromagnetic", "kind_of_order_is_decided_in_this_method": true, "net_moment_μB_per_formula_unit": 0.3, "dimensions_of_bonding": 3, "is_polar": false, "nearest_neighbours_Å": {"Si–Si": 2.37, "Zn–Si": 2.5, "Sr–Si": 3.16}, "neighbours": {"Sr1": "6 Si at 3.16 to 3.49 Å, 2 Zn at 3.21 Å and 6 Sr at 3.78 to 4.22 Å", "Sr2": "7 Si at 3.27 to 3.48 Å, 4 Zn (1 at 3.32 and 3 at 3.37 Å) and 8 Sr at 4.14 to 4.41 Å", "Zn": "3 Si (2 at 2.50 and 1 at 2.54 Å) and 6 Sr (2 at 3.21, 1 at 3.32 and 3 at 3.37 Å)", "Si1": "1 Si at 2.37 Å, 2 Zn at 2.50 Å and 6 Sr at 3.17 to 3.48 Å", "Si2": "1 Si at 2.49 Å, 1 Zn at 2.54 Å (Si–Si–Zn 113°) and 7 Sr at 3.16 to 3.49 Å"}, "lowest_mixture_of_other_formulas": [{"formula": "SrZnSi", "space_group": "P6_3/mmc", "share_of_atoms": 0.6, "formation_energy_eV_per_atom": -0.519, "structure_is_from": "the Materials Project"}, {"formula": "SrSi", "space_group": "Cmcm", "share_of_atoms": 0.4, "formation_energy_eV_per_atom": -0.547, "structure_is_from": "the Materials Project"}], "energy_above_that_mixture_meV_per_atom": 70}, "notes_on_the_results": {"notes": ["DFT often gives a metal weak moments that the real one lacks, so this one's may not be real.", "Its electrons could fill whole bands, but these overlap the next by at least 0.74 eV."]}, "run_times": {"relaxation_and_ground_state": ["The learned potential PET-MAD, first guess at the structure, which DFT may not use (10 atoms): 11 s on 4 vCPUs (Intel Xeon).", "r²SCAN single point, 2 runs (10 atoms): 9 s (128 k-points, light settings) and 21 s (40 k-points, spin-polarised) on 4 vCPUs (AMD EPYC).", "r²SCAN single point, 10 runs: from 6 s (10 atoms, 128 k-points, spin-polarised, light settings) to 20 s (10 atoms, 400 k-points, spin-polarised) on 16 vCPUs (AMD EPYC), summing to 1.9 min.", "r²SCAN relaxation, 2 runs (10 atoms, 180 k-points): 9 s (4 steps) and 26 s (spin-polarised, 6 steps) on 16 vCPUs (AMD EPYC).", "r²SCAN single point with band energies (10 atoms, 400 k-points, bands at 278 k-points, spin-polarised): 28 s on 16 vCPUs (AMD EPYC).", "Together these used 51 vCPU-minutes."]}}